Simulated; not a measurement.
{"formula": "K2Pa2PuTe6", "space_group": "C2/m", "property": "relaxed structure and formation energy", "method": {"name": "r²SCAN+rVV10", "program": "dft", "known_error": "On compounds of Pa to Cm in our tests, with or without rVV10, it missed over 50 measured formation enthalpies by 0.07 to 0.08 eV per atom and 147 volumes by 2.2% on average."}, "notes": ["A learned potential took the relaxation's first steps, and DFT finished it. No distortion of lower symmetry was looked for, except any that an order of spins or orbitals brings, so the crystal may be unstable against one.", "The values with spin–orbit coupling rest on a further run, with no atom moved and the spins started along c. All the others leave it out. With Pa to Cm we haven't tested the coupling's effect on the formation energy against measurement, and it can differ much between functionals and between programs.", "The hull is built from a list of measured and predicted phases of these elements, in the same method. Most of those were relaxed by a learned potential and then loosely by DFT, which in a few left the potential's cell as it was.", "In our tests the cohesive energies of Th to Cm missed by up to 1 eV per atom.", "The density takes Pu's mass number as 244.", "A label such as Te1 counts that element's sites, in the structure's order.", "The formation energy is relative to bcc K, tetragonal Pa, distorted δ-Pu (not its usual form, antiferromagnetic in r²SCAN+rVV10, unlike the real metal) and trigonal Te.", "Our list of phases has no other structure of this formula, so none was compared.", "Few compounds of Pa have been made, so a missing competing phase is likelier than usual.", "A partly filled 5f shell has several states in r²SCAN, and a calculation can end in one that is up to 0.1 eV per atom above the lowest, with another gap and another ranking of the magnetic orders. In our tests, r²SCAN's volumes for metals with moments on uranium, plutonium or americium ran from 6% too small to 15% too large.", "The moments on protactinium and plutonium are the spins alone, without the orbital moment, which opposes the spin and is usually as large or larger. The real moments on protactinium and plutonium, and their order, may be quite different, and in many such metals they vanish. With five 5f electrons plutonium's real moment is about 1 μB at most, and with six it is zero, so a larger spin here doesn't mean a larger real moment.", "Protactinium and plutonium have no stable isotopes, so this crystal is radioactive.", "r²SCAN+rVV10 can give a metal moments that are too large, or that the real one lacks, and can choose the wrong order."], "caution": "Some of these results are doubtful; see the notes after them.", "values": {"formation_energy_eV_per_atom": -1.231, "energy_above_hull_meV_per_atom": 29, "cohesive_energy_eV_per_atom": 4.35, "band_gap_eV": 0.0, "states_at_fermi_level_per_eV_per_atom": 0.53, "unenhanced_sommerfeld_coefficient_mJ_per_K2_per_mol_of_atoms": 1.24, "density_g_per_cm3": 5.98, "volume_Å3_per_atom": 39.14, "magnetic_order": "ferromagnetic", "kind_of_order_is_decided_in_this_method": false, "net_moment_μB_per_formula_unit": 8.0, "formation_energy_with_spin_orbit_eV_per_atom": -1.21, "band_gap_with_spin_orbit_eV": 0.0, "states_at_fermi_level_with_spin_orbit_per_eV_per_atom": 0.63, "dimensions_of_bonding": 3, "is_polar": false, "nearest_neighbours_Å": {"Pa–Te": 3.11, "Pu–Te": 3.18, "K–Te": 3.49}, "neighbours": {"K": "6 Te (2 at 3.49, 2 at 3.50 and 2 at 3.51 Å) [KTe₆ octahedron, angles 79 to 102°]", "Pa": "6 Te (4 at 3.11 and 2 at 3.12 Å) [PaTe₆ octahedron]", "Pu": "6 Te (4 at 3.18 and 2 at 3.20 Å) [PuTe₆ octahedron]", "Te1": "2 Pa at 3.11 Å, 1 Pu at 3.20 Å and 2 K at 3.51 Å", "Te2": "2 Pa at 3.11 and 3.12 Å, 1 Pu at 3.18 Å and 2 K at 3.49 and 3.50 Å"}, "lowest_mixture_of_other_formulas": [{"formula": "K2PaTe3", "space_group": "C2/m", "share_of_atoms": 0.545, "formation_energy_eV_per_atom": -1.274, "structure_is_by_analogy": true}, {"formula": "Pa7Te12", "space_group": "P-6", "share_of_atoms": 0.239, "formation_energy_eV_per_atom": -1.039, "structure_is_by_analogy": true}, {"formula": "Pu3Te4", "space_group": "I-43d", "share_of_atoms": 0.212, "formation_energy_eV_per_atom": -1.486, "structure_is_by_analogy": true}, {"formula": "Pa7Te", "space_group": "Fm-3m", "share_of_atoms": 0.003, "formation_energy_eV_per_atom": -0.245, "structure_is_from": "Alexandria"}], "energy_above_that_mixture_meV_per_atom": 29}, "structure": {"cell": {"a": 7.78, "b": 13.529, "c": 8.573, "beta": 107.38}, "sites": [["K", "4g", 0, 0.1639, 0], ["Pa", "4h", 0, 0.3326, 0.5], ["Pu", "2c", 0, 0, 0.5], ["Te", "4i", 0.2731, 0, 0.2851], ["Te", "8j", 0.2419, 0.1692, 0.7152]], "relaxed_in": "r²SCAN+rVV10", "before_relaxation": {"source": "a calculated one from the Alexandria database", "space_group": "C2/m", "cell": {"a": 7.673, "b": 13.334, "c": 8.858, "beta": 106.58}, "sites": [["K", "4g", 0, 0.1642, 0], ["Pa", "4h", 0, 0.3331, 0.5], ["Pu", "2c", 0, 0, 0.5], ["Te", "4i", 0.2742, 0, 0.2902], ["Te", "8j", 0.24, 0.1695, 0.7098]]}}, "notes_on_the_results": {"notes": ["The states at the Fermi level are averaged over about 0.1 eV. Its bands overlap so little that this average may be what gives it most of them, so they and the Sommerfeld coefficient are only rough.", "Through its 6 Te, Pa shares edges with 3 Pa and 3 Pu. Through its 6 Te, Pu shares edges with 6 Pa. That count leaves out K.", "The magnetic order is undecided, since an order that lay near or below parallel spins in rougher runs has no final run on this structure.", "Any gap is under 0.05 eV, as the valence and conduction bands touch or nearly do. DFT can miss strong correlation in the 5f bands of protactinium and plutonium, so the real states at the Fermi level may be quite different."]}, "run_times": {"relaxation_and_ground_state": ["The learned potential PET-OMat, first guess at the structure, which DFT may not use (11 atoms): 10 s on 4 vCPUs (Intel Xeon).", "r²SCAN+rVV10 single point (11 atoms, 3×3×3 k-mesh, spin-polarised): 4.4 min on 4 vCPUs (Intel Xeon).", "r²SCAN+rVV10 single point, 15 runs (spin-polarised, light settings): from 49 s (11 atoms, 100 k-points) to 46 min (22 atoms, 48 k-points) on 16 vCPUs, summing to 3.2 h.", "r²SCAN+rVV10 single point, 5 runs (spin-polarised): from 14 min (22 atoms, 48 k-points, light settings) to 30 min (11 atoms, 245 k-points) on 32 vCPUs (Intel Xeon), summing to 89 min.", "r²SCAN+rVV10 relaxation, 3 runs (spin-polarised): from 10 min (11 atoms, 100 k-points, 7 steps) to 19 min (11 atoms, 245 k-points, 6 steps) on 16 vCPUs (Intel Xeon), summing to 46 min.", "r²SCAN+rVV10 relaxation, 4 runs (22 atoms, spin-polarised): from 60 min (48 k-points, 7 steps) to 2.0 h (120 k-points, 2 steps) on 32 vCPUs (Intel Xeon), summing to 6.5 h.", "r²SCAN+rVV10 relaxation, with its SCF unconverged, 4 runs (22 atoms, spin-polarised): from 5.7 min (48 k-points) to 37 min (120 k-points) on 16 vCPUs (Intel Xeon), summing to 69 min.", "r²SCAN+rVV10 single point, with its SCF unconverged (11 atoms, 245 k-points, spin-polarised): 12 min on 16 vCPUs (Intel Xeon).", "r²SCAN+rVV10 single point with band energies, with its SCF unconverged, 2 runs (11 atoms, 245 k-points, spin-polarised): 10 min (bands at 50 k-points) and 10 min (bands at 349 k-points) on 16 vCPUs (Intel Xeon).", "r²SCAN+rVV10 single point with band energies, 2 runs (11 atoms, 245 k-points, spin-polarised): 21 min (bands at 349 k-points) and 23 min (bands at 50 k-points) on 32 vCPUs (Intel Xeon).", "r²SCAN+rVV10 single point with density of states (11 atoms, 48 k-points, 384-point k-mesh for the density of states, spin-polarised): 11 min on 16 vCPUs (Intel Xeon).", "r²SCAN+rVV10+SOC single point with density of states (11 atoms, 48 k-points, 384-point k-mesh for the density of states): 1.9 h on 16 vCPUs (Intel Xeon).", "Together these used 403 vCPU-hours."]}}